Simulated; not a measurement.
{"formula": "K2MgCdAs2", "space_group": "P-4m2", "property": "relaxed structure and formation energy", "method": {"name": "r²SCAN+rVV10", "program": "dft"}, "notes": ["A learned potential took the relaxation's first steps, and DFT finished it. No distortion of lower symmetry was looked for, except any that an order of spins or orbitals brings, so the crystal may be unstable against one.", "The hull is built from a list of measured and predicted phases of these elements, in the same method. Most of those were relaxed by a learned potential and then loosely by DFT, which in a few left the potential's cell as it was.", "The formation energy is relative to bcc K, hcp Mg, hcp Cd and grey As.", "Our list of phases has no other structure of this formula, so none was compared."], "caution": "Some of these results are doubtful; see the notes after them.", "structure": {"cell": {"a": 4.519, "c": 7.814}, "sites": [["K", "2g", 0, 0.5, 0.3551], ["Mg", "1a", 0, 0, 0], ["Cd", "1b", 0.5, 0.5, 0], ["As", "2g", 0, 0.5, 0.7991]], "relaxed_in": "r²SCAN+rVV10", "before_relaxation": {"source": "a calculated one from the Open Quantum Materials Database", "space_group": "P-4m2", "cell": {"a": 4.543, "c": 7.954}, "sites": [["K", "2g", 0, 0.5, 0.3555], ["Mg", "1a", 0, 0, 0], ["Cd", "1b", 0.5, 0.5, 0], ["As", "2g", 0, 0.5, 0.7979]]}}, "values": {"formation_energy_eV_per_atom": -0.709, "energy_above_hull_meV_per_atom": 0, "cohesive_energy_eV_per_atom": 2.56, "band_gap_eV": 1.03, "gap_is_direct": false, "least_direct_gap_eV": 1.06, "density_g_per_cm3": 3.8, "volume_Å3_per_atom": 26.59, "magnetic_order": "none", "dimensions_of_bonding": 3, "is_polar": false, "nearest_neighbours_Å": {"Cd–As": 2.75, "Mg–As": 2.75, "K–As": 3.42}, "neighbours": {"K": "5 As (4 at 3.42 and 1 at 3.47 Å) [KAs₅ square pyramid]", "Mg": "4 As at 2.75 Å and 4 Cd at 3.20 Å [MgAs₄ tetrahedron]", "Cd": "4 As at 2.75 Å and 4 Mg at 3.20 Å [CdAs₄ tetrahedron]", "As": "2 Mg at 2.75 Å, 2 Cd at 2.75 Å and 5 K (4 at 3.42 and 1 at 3.47 Å)"}, "shortest_distances_of_other_pairs_Å": {"K–Mg": 3.58, "K–Cd": 3.58, "K–K": 3.92}, "lowest_mixture_of_other_formulas": [{"formula": "KCdAs", "space_group": "P4/nmm", "share_of_atoms": 0.5, "formation_energy_eV_per_atom": -0.555, "structure_is_from": "the Materials Project"}, {"formula": "KMgAs", "space_group": "P4/nmm", "share_of_atoms": 0.5, "formation_energy_eV_per_atom": -0.853, "structure_is_from": "the Materials Project"}], "energy_above_that_mixture_meV_per_atom": -5}, "notes_on_the_results": {"notes": ["Through its 4 As, Mg shares edges with 4 Cd, and corners with 4 Mg (Mg–As–Mg 110°). Through its 4 As, Cd shares edges with 4 Mg, and corners with 4 Cd (Cd–As–Cd 110°). That count leaves out K.", "The relaxed crystal is itself among the listed phases, one from OQMD.", "No moments survive from a start with parallel spins.", "The band gap is indirect, from Z to Γ. The least direct gap lies at Γ.", "At its size, the gap in r²SCAN+rVV10 is typically 20 to 40% too narrow, by our tests, and can be under half the real one."], "on_the_method": {"known_error": "On compounds with a large volume per atom in our tests, it missed measured formation enthalpies by 0.06 eV per atom and volumes by 1.7% on average. Its competing phases and elements may have used any of our builds. Put on one zero, their energies agreed within 0.13 meV per atom in nine of ten, but about one magnetic run in fifty ended in another state."}}, "run_times": {"relaxation_and_ground_state": ["The learned potential PET-MAD, first guess at the structure, which DFT may not use (6 atoms): 9 s on 4 vCPUs (Intel Xeon).", "r²SCAN+rVV10 single point, 2 runs (6 atoms): 5 s (75 k-points, spin-polarised) and 15 s (256 k-points) on 4 vCPUs.", "r²SCAN+rVV10 relaxation (6 atoms, 128 k-points, 5 steps): 17 s on 4 vCPUs (Intel Xeon).", "r²SCAN+rVV10 single point with band energies, 3 runs (6 atoms, 75 k-points): from 8 s (bands at 5 k-points) to 13 s (bands at 63 k-points) on 4 vCPUs (Intel Xeon), summing to 32 s.", "Together these used 5.2 vCPU-minutes."]}}